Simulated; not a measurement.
{"material": "amorphous Hf₀.₈Sr₀.₂O₁.₁N₀.₄₇ on GaN", "family": "amorphous insulators on GaN and silicon carbide", "design": {"channel": "GaN", "host": "Hf", "guest": "Sr", "share": 0.2, "nitrogen": 0.3}, "what": "one periodic stack of amorphous Hf₀.₈Sr₀.₂O₁.₁N₀.₄₇ and GaN(0001), with two interfaces", "formula": "Ga120Hf34Sr8H18N142O52", "method": "Quenched from the melt with the learned potential PET-MAD, and partly relaxed in r²SCAN with the channel's inner planes held. The barriers use this stack's line-up, HSE06 edges for the channel, and dielectric-dependent PBE0 edges for the vibrating glass. The channel is two mirrored halves, whose backs are capped with hydrogen and face each other across a gap.", "check_against_measurements": {"summary": "Barriers for holes were compared with 18 photoemission values from three groups, mostly of simple oxides on GaN. A change of insulator within one group's values was 0.63 eV off, against 1.03 eV for predicting no change, but among the metal oxides alone it was hardly better than predicting no change. Barriers for electrons failed the same check (1.6 eV off, no better than no change), and oxynitrides, the interface's own dipole and the other properties are unchecked.", "properties": {"barrier for holes": {"bar": "missed, with an error in a change of 0.63 eV, where 0.5 was allowed and predicting no change gives 1.03", "least_change_taken_as_resolved": "0.65 eV"}}, "failed": {"barrier for electrons": "an error in a change of 1.63 eV, against a bar of 0.50 and 1.60 for predicting no change"}}, "known_limit": "Against 12 measured cases on GaN and SiC, ten of this method's conduction edges were within about 0.8 eV, as often high as low. MgO's was about 3 eV too low, and that of an oxide of Al and Ti 1.5 eV too high. So a change in the barrier for electrons between insulators was no better than predicting none.", "caveats": ["By our own rule, a cell is partly crystallised if its cations' strongest Bragg peak is over half a perfect crystal's. Glassy ones have 0.15 to 0.4 of it, and some lie between.", "The hybrid's gaps of these glasses can miss those of real films by about 2 eV either way. Silica's is 9.9 eV against a measured 8.9 (Afanas'ev and Stesmans, 2000), and MgO's barriers on GaN are 2.3 eV for holes and 0.1 for electrons, against a measured 1.2 and 2.8 (Supardan and colleagues, 2019)."], "against_photoemission": "This very pair wasn't compared. In the check's HfO₂ on GaN, the barrier for holes is 0.31 eV above the median of 2 series of measurements (whose values span 1.3 eV). Nitrogen moves the valence edge, and this design may miss by another amount.", "quench_ps": 13.8, "partly_crystallised": false, "strongest_bragg_peak_of_the_cations": 0.32, "barriers_ev": {"electrons": 1.137, "holes": 0.117}, "r2scan_gap_at_one_k_point_ev": 1.895, "largest_force_left_ev_angstrom": 0.11, "structure_from_learned_potential": {"lattice_angstrom": [[9.567, 5.524, 0.0], [-9.567, 5.524, 0.0], [0.0, 0.0, 47.236]], "sites_fractional": [["Ga", 0.9938, 0.5009, 0.592], ["Ga", 0.1637, 0.8351, 0.5864], ["Ga", 0.9948, 0.0031, 0.595], ["Ga", 0.1602, 0.3341, 0.594], ["Ga", 0.328, 0.6653, 0.5955], ["Ga", 0.3257, 0.1702, 0.5934], ["Ga", 0.4971, 0.5041, 0.5924], ["Ga", 0.6605, 0.8359, 0.5931], ["Ga", 0.4944, 0.9991, 0.5957], ["Ga", 0.6579, 0.3318, 0.5928], ["Ga", 0.8325, 0.6715, 0.596], ["Ga", 0.8276, 0.1705, 0.5944], ["N", 0.1643, 0.6679, 0.5799], ["N", 0.3306, 0.0044, 0.5807], ["N", 0.1603, 0.1674, 0.5798], ["N", 0.3281, 0.5011, 0.5806], ["N", 0.4928, 0.8325, 0.5806], ["N", 0.4932, 0.334, 0.5798], ["N", 0.6667, 0.6717, 0.5804], ["N", 0.828, 0.0019, 0.5804], ["N", 0.6581, 0.1651, 0.5807], ["N", 0.8255, 0.5016, 0.5802], ["N", 0.9969, 0.8365, 0.5805], ["N", 0.9944, 0.3343, 0.58], ["Ga", 0.1671, 0.6653, 0.5381], ["Ga", 0.3355, 0.0026, 0.5384], ["Ga", 0.1657, 0.1668, 0.539], ["Ga", 0.3324, 0.5, 0.5392], ["Ga", 0.499, 0.833, 0.5393], ["Ga", 0.4993, 0.3335, 0.5386], ["Ga", 0.6672, 0.6677, 0.5391], ["Ga", 0.8327, 0.0004, 0.5392], ["Ga", 0.6659, 0.1663, 0.5392], ["Ga", 0.8319, 0.5004, 0.539], ["Ga", 0.9973, 0.8336, 0.5384], ["Ga", 0.9992, 0.3325, 0.5389], ["N", 0.0, 0.5, 0.5255], ["N", 0.1667, 0.8333, 0.5255], ["N", 0.0, 0.0, 0.5255], ["N", 0.1667, 0.3333, 0.5255], ["N", 0.3333, 0.6667, 0.5255], ["N", 0.3333, 0.1667, 0.5255], ["N", 0.5, 0.5, 0.5255], ["N", 0.6667, 0.8333, 0.5255], ["N", 0.5, 0.0, 0.5255], ["N", 0.6667, 0.3333, 0.5255], ["N", 0.8333, 0.6667, 0.5255], ["N", 0.8333, 0.1667, 0.5255], ["Ga", 0.0, 0.5, 0.484], ["Ga", 0.1667, 0.8333, 0.484], ["Ga", 0.0, 0.0, 0.484], ["Ga", 0.1667, 0.3333, 0.484], ["Ga", 0.3333, 0.6667, 0.484], ["Ga", 0.3333, 0.1667, 0.484], ["Ga", 0.5, 0.5, 0.484], ["Ga", 0.6667, 0.8333, 0.484], ["Ga", 0.5, 0.0, 0.484], ["Ga", 0.6667, 0.3333, 0.484], ["Ga", 0.8333, 0.6667, 0.484], ["Ga", 0.8333, 0.1667, 0.484], ["N", 0.1667, 0.6667, 0.4705], ["N", 0.3333, 1.0, 0.4705], ["N", 0.1667, 0.1667, 0.4705], ["N", 0.3333, 0.5, 0.4705], ["N", 0.5, 0.8333, 0.4705], ["N", 0.5, 0.3333, 0.4705], ["N", 0.6667, 0.6667, 0.4705], ["N", 0.8333, 1.0, 0.4705], ["N", 0.6667, 0.1667, 0.4705], ["N", 0.8333, 0.5, 0.4705], ["N", 0.0, 0.8333, 0.4705], ["N", 1.0, 0.3333, 0.4705], ["Ga", 0.1667, 0.6667, 0.429], ["Ga", 0.3333, 1.0, 0.429], ["Ga", 0.1667, 0.1667, 0.429], ["Ga", 0.3333, 0.5, 0.429], ["Ga", 0.5, 0.8333, 0.429], ["Ga", 0.5, 0.3333, 0.429], ["Ga", 0.6667, 0.6667, 0.429], ["Ga", 0.8333, 1.0, 0.429], ["Ga", 0.6667, 0.1667, 0.429], ["Ga", 0.8333, 0.5, 0.429], ["Ga", 0.0, 0.8333, 0.429], ["Ga", 1.0, 0.3333, 0.429], ["N", 0.0, 0.5, 0.4155], ["N", 0.1667, 0.8333, 0.4155], ["N", 0.0, 0.0, 0.4155], ["N", 0.1667, 0.3333, 0.4155], ["N", 0.3333, 0.6667, 0.4155], ["N", 0.3333, 0.1667, 0.4155], ["N", 0.5, 0.5, 0.4155], ["N", 0.6667, 0.8333, 0.4155], ["N", 0.5, 0.0, 0.4155], ["N", 0.6667, 0.3333, 0.4155], ["N", 0.8333, 0.6667, 0.4155], ["N", 0.8333, 0.1667, 0.4155], ["Ga", 0.0, 0.5, 0.3741], ["Ga", 0.1667, 0.8333, 0.3741], ["Ga", 0.0, 0.0, 0.3741], ["Ga", 0.1667, 0.3333, 0.3741], ["Ga", 0.3333, 0.6667, 0.3741], ["Ga", 0.3333, 0.1667, 0.3741], ["Ga", 0.5, 0.5, 0.3741], ["Ga", 0.6667, 0.8333, 0.3741], ["Ga", 0.5, 0.0, 0.3741], ["Ga", 0.6667, 0.3333, 0.3741], ["Ga", 0.8333, 0.6667, 0.3741], ["Ga", 0.8333, 0.1667, 0.3741], ["N", 0.1667, 0.6667, 0.3605], ["N", 0.3333, 1.0, 0.3605], ["N", 0.1667, 0.1667, 0.3605], ["N", 0.3333, 0.5, 0.3605], ["N", 0.5, 0.8333, 0.3605], ["N", 0.5, 0.3333, 0.3605], ["N", 0.6667, 0.6667, 0.3605], ["N", 0.8333, 1.0, 0.3605], ["N", 0.6667, 0.1667, 0.3605], ["N", 0.8333, 0.5, 0.3605], ["N", 0.0, 0.8333, 0.3605], ["N", 1.0, 0.3333, 0.3605], ["H", 0.3333, 1.0, 0.3389], ["H", 0.1667, 0.1667, 0.3389], ["H", 0.3333, 0.5, 0.3389], ["H", 0.5, 0.8333, 0.3389], ["H", 0.6667, 0.6667, 0.3389], ["H", 0.6667, 0.1667, 0.3389], ["H", 0.8333, 0.5, 0.3389], ["H", 0.0, 0.8333, 0.3389], ["H", 1.0, 0.3333, 0.3389], ["Ga", 0.0011, 0.5019, 0.9999], ["Ga", 0.1714, 0.8349, 0.0075], ["Ga", 0.0087, 0.004, 0.9976], ["Ga", 0.1692, 0.3385, 0.9993], ["Ga", 0.3381, 0.6696, 0.998], ["Ga", 0.3364, 0.1718, 0.999], ["Ga", 0.5043, 0.5048, 0.9998], ["Ga", 0.6765, 0.8379, 0.0008], ["Ga", 0.5122, 0.0025, 0.0018], ["Ga", 0.6712, 0.339, 0.0001], ["Ga", 0.8377, 0.6679, 0.9988], ["Ga", 0.8419, 0.1723, 0.0016], ["N", 0.172, 0.6685, 0.0139], ["N", 0.341, 0.0042, 0.0128], ["N", 0.1692, 0.1692, 0.0128], ["N", 0.3382, 0.5049, 0.0135], ["N", 0.5063, 0.8338, 0.0134], ["N", 0.5011, 0.3366, 0.0137], ["N", 0.6715, 0.6694, 0.0133], ["N", 0.8425, 0.0016, 0.0134], ["N", 0.6733, 0.1725, 0.0144], ["N", 0.8376, 0.5042, 0.0139], ["N", 0.0041, 0.8362, 0.0134], ["N", 0.0055, 0.3393, 0.0144], ["Ga", 0.1674, 0.6645, 0.0556], ["Ga", 0.336, 0.0027, 0.0556], ["Ga", 0.1666, 0.1671, 0.0543], ["Ga", 0.3341, 0.5004, 0.0545], ["Ga", 0.5004, 0.8323, 0.0549], ["Ga", 0.5003, 0.3343, 0.0548], ["Ga", 0.6668, 0.6664, 0.0548], ["Ga", 0.8348, 0.0, 0.0549], ["Ga", 0.6683, 0.1684, 0.0554], ["Ga", 0.8339, 0.5005, 0.0549], ["Ga", 0.9982, 0.8337, 0.0554], ["Ga", 0.0012, 0.3343, 0.0552], ["N", 0.0, 0.5, 0.0685], ["N", 0.1667, 0.8333, 0.0685], ["N", 0.0, 0.0, 0.0685], ["N", 0.1667, 0.3333, 0.0685], ["N", 0.3333, 0.6667, 0.0685], ["N", 0.3333, 0.1667, 0.0685], ["N", 0.5, 0.5, 0.0685], ["N", 0.6667, 0.8333, 0.0685], ["N", 0.5, 0.0, 0.0685], ["N", 0.6667, 0.3333, 0.0685], ["N", 0.8333, 0.6667, 0.0685], ["N", 0.8333, 0.1667, 0.0685], ["Ga", 0.0, 0.5, 0.11], ["Ga", 0.1667, 0.8333, 0.11], ["Ga", 0.0, 0.0, 0.11], ["Ga", 0.1667, 0.3333, 0.11], ["Ga", 0.3333, 0.6667, 0.11], ["Ga", 0.3333, 0.1667, 0.11], ["Ga", 0.5, 0.5, 0.11], ["Ga", 0.6667, 0.8333, 0.11], ["Ga", 0.5, 0.0, 0.11], ["Ga", 0.6667, 0.3333, 0.11], ["Ga", 0.8333, 0.6667, 0.11], ["Ga", 0.8333, 0.1667, 0.11], ["N", 0.1667, 0.6667, 0.1235], ["N", 0.3333, 1.0, 0.1235], ["N", 0.1667, 0.1667, 0.1235], ["N", 0.3333, 0.5, 0.1235], ["N", 0.5, 0.8333, 0.1235], ["N", 0.5, 0.3333, 0.1235], ["N", 0.6667, 0.6667, 0.1235], ["N", 0.8333, 1.0, 0.1235], ["N", 0.6667, 0.1667, 0.1235], ["N", 0.8333, 0.5, 0.1235], ["N", 0.0, 0.8333, 0.1235], ["N", 1.0, 0.3333, 0.1235], ["Ga", 0.1667, 0.6667, 0.1649], ["Ga", 0.3333, 1.0, 0.1649], ["Ga", 0.1667, 0.1667, 0.1649], ["Ga", 0.3333, 0.5, 0.1649], ["Ga", 0.5, 0.8333, 0.1649], ["Ga", 0.5, 0.3333, 0.1649], ["Ga", 0.6667, 0.6667, 0.1649], ["Ga", 0.8333, 1.0, 0.1649], ["Ga", 0.6667, 0.1667, 0.1649], ["Ga", 0.8333, 0.5, 0.1649], ["Ga", 0.0, 0.8333, 0.1649], ["Ga", 1.0, 0.3333, 0.1649], ["N", 0.0, 0.5, 0.1785], ["N", 0.1667, 0.8333, 0.1785], ["N", 0.0, 0.0, 0.1785], ["N", 0.1667, 0.3333, 0.1785], ["N", 0.3333, 0.6667, 0.1785], ["N", 0.3333, 0.1667, 0.1785], ["N", 0.5, 0.5, 0.1785], ["N", 0.6667, 0.8333, 0.1785], ["N", 0.5, 0.0, 0.1785], ["N", 0.6667, 0.3333, 0.1785], ["N", 0.8333, 0.6667, 0.1785], ["N", 0.8333, 0.1667, 0.1785], ["Ga", 0.0, 0.5, 0.2199], ["Ga", 0.1667, 0.8333, 0.2199], ["Ga", 0.0, 0.0, 0.2199], ["Ga", 0.1667, 0.3333, 0.2199], ["Ga", 0.3333, 0.6667, 0.2199], ["Ga", 0.3333, 0.1667, 0.2199], ["Ga", 0.5, 0.5, 0.2199], ["Ga", 0.6667, 0.8333, 0.2199], ["Ga", 0.5, 0.0, 0.2199], ["Ga", 0.6667, 0.3333, 0.2199], ["Ga", 0.8333, 0.6667, 0.2199], ["Ga", 0.8333, 0.1667, 0.2199], ["N", 0.1667, 0.6667, 0.2335], ["N", 0.3333, 1.0, 0.2335], ["N", 0.1667, 0.1667, 0.2335], ["N", 0.3333, 0.5, 0.2335], ["N", 0.5, 0.8333, 0.2335], ["N", 0.5, 0.3333, 0.2335], ["N", 0.6667, 0.6667, 0.2335], ["N", 0.8333, 1.0, 0.2335], ["N", 0.6667, 0.1667, 0.2335], ["N", 0.8333, 0.5, 0.2335], ["N", 0.0, 0.8333, 0.2335], ["N", 1.0, 0.3333, 0.2335], ["H", 0.3333, 1.0, 0.2551], ["H", 0.1667, 0.1667, 0.2551], ["H", 0.3333, 0.5, 0.2551], ["H", 0.5, 0.8333, 0.2551], ["H", 0.6667, 0.6667, 0.2551], ["H", 0.6667, 0.1667, 0.2551], ["H", 0.8333, 0.5, 0.2551], ["H", 0.0, 0.8333, 0.2551], ["H", 1.0, 0.3333, 0.2551], ["O", 0.9847, 0.5112, 0.6301], ["N", 0.1134, 0.7991, 0.8502], ["O", 0.6536, 0.5059, 0.6765], ["O", 0.2133, 0.6045, 0.8279], ["O", 0.0107, 0.0275, 0.8536], ["N", 0.2106, 0.1923, 0.9052], ["Hf", 0.6708, 0.6742, 0.6555], ["Hf", 0.2021, 0.5242, 0.8685], ["N", 0.9838, 0.8381, 0.7273], ["Hf", 0.8185, 0.4928, 0.6505], ["O", 0.5085, 0.9456, 0.7617], ["N", 0.8263, 0.6764, 0.9594], ["Hf", 0.6677, 0.1543, 0.8345], ["O", 0.2988, 0.7894, 0.6902], ["N", 0.1853, 0.3607, 0.9599], ["N", 0.4604, 0.7027, 0.7358], ["O", 0.857, 0.1582, 0.9639], ["Hf", 0.5072, 0.5418, 0.8836], ["O", 0.8379, 0.1669, 0.8691], ["Hf", 0.4456, 0.2191, 0.8828], ["Sr", 0.7226, 0.8982, 0.8695], ["O", 0.5042, 0.671, 0.6813], ["O", 0.6431, 0.3342, 0.6327], ["Hf", 0.3296, 0.3407, 0.9395], ["Sr", 0.726, 0.4166, 0.77], ["Hf", 0.1233, 0.7145, 0.8066], ["O", 0.5486, 0.0166, 0.9625], ["Sr", 0.4325, 0.7439, 0.7974], ["O", 0.6495, 0.8366, 0.6338], ["N", 0.9655, 0.5167, 0.7939], ["Hf", 0.3429, 0.8117, 0.7346], ["O", 0.5097, 0.5192, 0.9585], ["N", 0.9891, 0.0156, 0.6345], ["O", 0.9752, 0.1496, 0.6818], ["O", 0.0277, 0.9788, 0.9581], ["O", 0.3138, 0.9024, 0.8044], ["O", 0.8067, 0.1608, 0.633], ["N", 0.3657, 0.3597, 0.737], ["O", 0.4248, 0.6405, 0.8624], ["Sr", 0.0887, 0.8176, 0.6831], ["Hf", 0.5214, 0.1593, 0.9434], ["Hf", 0.3586, 0.1827, 0.7192], ["N", 0.2951, 0.9856, 0.7398], ["O", 0.1873, 0.6576, 0.8987], ["O", 0.6098, 0.9638, 0.6866], ["Hf", 0.1606, 0.5097, 0.9398], ["O", 0.5114, 0.3787, 0.9114], ["Hf", 0.8652, 0.831, 0.9331], ["O", 0.1771, 0.4837, 0.718], ["O", 0.8927, 0.4631, 0.685], ["O", 0.0177, 0.5154, 0.9614], ["O", 0.5165, 0.5149, 0.6313], ["O", 0.7877, 0.8465, 0.6834], ["Hf", 0.4816, 0.3421, 0.6569], ["Hf", 0.0656, 0.4827, 0.7545], ["O", 0.0265, 0.8358, 0.91], ["O", 0.3271, 0.1146, 0.8501], ["Hf", 0.6309, 0.8327, 0.7116], ["Hf", 0.022, 0.6682, 0.883], ["O", 0.4177, 0.4214, 0.7969], ["Hf", 0.4333, 0.0647, 0.7758], ["O", 0.6961, 0.1883, 0.9187], ["Sr", 0.1069, 0.4665, 0.6657], ["O", 0.3292, 0.361, 0.6786], ["N", 0.0871, 0.1091, 0.7495], ["O", 0.6913, 0.8493, 0.9589], ["O", 0.5341, 0.2242, 0.7446], ["Hf", 0.4402, 0.8214, 0.659], ["O", 0.0448, 0.3643, 0.9041], ["Hf", 0.2435, 0.2907, 0.7722], ["N", 0.1105, 0.3684, 0.7819], ["Sr", 0.7042, 0.2299, 0.7039], ["O", 0.4839, 0.2136, 0.6868], ["N", 0.8402, 0.679, 0.6362], ["O", 0.0324, 0.8399, 0.7982], ["Sr", 0.8748, 0.1403, 0.7682], ["N", 0.6542, 0.347, 0.9609], ["O", 0.4895, 0.3959, 0.8561], ["Hf", 0.8265, 0.0187, 0.6533], ["N", 0.6762, 0.6803, 0.9065], ["O", 0.314, 0.6618, 0.6345], ["O", 0.1384, 0.3343, 0.8529], ["O", 0.8384, 0.5092, 0.9053], ["N", 0.9833, 0.4836, 0.86], ["Hf", 0.7284, 0.0409, 0.936], ["N", 0.3788, 0.0531, 0.9094], ["Hf", 0.0151, 0.4016, 0.8181], ["Hf", 0.366, 0.5108, 0.7129], ["O", 0.319, 0.1889, 0.6329], ["O", 0.5616, 0.8688, 0.9108], ["O", 0.8669, 0.3391, 0.7445], ["O", 0.8727, 0.0161, 0.911], ["O", 0.1712, 0.0696, 0.691], ["Hf", 0.1383, 0.9781, 0.8317], ["N", 0.3354, 0.1658, 0.9584], ["O", 0.8397, 0.2156, 0.8128], ["O", 0.6344, 0.2459, 0.8687], ["O", 0.7925, 0.9758, 0.7327], ["N", 0.1967, 0.6982, 0.7632], ["Hf", 0.1496, 0.1769, 0.6561], ["N", 0.57, 0.2218, 0.8059], ["O", 0.3542, 0.5154, 0.9115], ["N", 0.3405, 0.6749, 0.958], ["O", 0.4566, 0.9651, 0.6335], ["N", 0.2605, 0.1289, 0.7954], ["Hf", 0.11, 0.9373, 0.7597], ["Hf", 0.0376, 0.1772, 0.8823], ["Hf", 0.5109, 0.7056, 0.9374], ["O", 0.5736, 0.9517, 0.8381], ["Hf", 0.8486, 0.3346, 0.8899], ["O", 0.1497, 0.3281, 0.6326], ["Hf", 0.9747, 0.0051, 0.7145], ["Hf", 0.7009, 0.5093, 0.9358], ["Sr", 0.3885, 0.8754, 0.8765], ["Hf", 0.4285, 0.2785, 0.8189], ["Hf", 0.1936, 0.0278, 0.9272]]}, "structure_after_r2scan": {"lattice_angstrom": [[9.567, 5.524, 0.0], [-9.567, 5.524, 0.0], [0.0, 0.0, 47.236]], "sites_fractional": [["Ga", 0.9927, 0.4945, 0.5923], ["Ga", 0.1638, 0.8323, 0.5871], ["Ga", 0.9961, 0.0005, 0.5953], ["Ga", 0.1619, 0.3315, 0.5949], ["Ga", 0.3293, 0.6629, 0.5952], ["Ga", 0.3276, 0.1676, 0.5938], ["Ga", 0.4977, 0.4995, 0.5932], ["Ga", 0.6615, 0.8324, 0.5932], ["Ga", 0.4959, 0.9968, 0.5959], ["Ga", 0.6624, 0.3308, 0.5938], ["Ga", 0.833, 0.6669, 0.5955], ["Ga", 0.8281, 0.1659, 0.5943], ["N", 0.1635, 0.6642, 0.5804], ["N", 0.3314, 0.0013, 0.5809], ["N", 0.1626, 0.1659, 0.5801], ["N", 0.3297, 0.4983, 0.5808], ["N", 0.4941, 0.8305, 0.5806], ["N", 0.4961, 0.3313, 0.5802], ["N", 0.6661, 0.6676, 0.5805], ["N", 0.8286, 0.9982, 0.5802], ["N", 0.6595, 0.1632, 0.5808], ["N", 0.8275, 0.4987, 0.5798], ["N", 0.9975, 0.8339, 0.5803], ["N", 0.9961, 0.3298, 0.58], ["Ga", 0.1668, 0.6648, 0.5384], ["Ga", 0.3354, 0.0023, 0.5387], ["Ga", 0.1659, 0.1668, 0.5393], ["Ga", 0.3326, 0.4994, 0.5395], ["Ga", 0.4995, 0.8331, 0.5395], ["Ga", 0.4999, 0.3334, 0.5391], ["Ga", 0.6669, 0.6671, 0.5393], ["Ga", 0.8328, 1.0, 0.5393], ["Ga", 0.666, 0.1663, 0.5395], ["Ga", 0.8319, 0.4999, 0.539], ["Ga", 0.9975, 0.8336, 0.5386], ["Ga", 0.9996, 0.3319, 0.5391], ["N", 0.0, 0.5, 0.5255], ["N", 0.1667, 0.8333, 0.5255], ["N", 0.0, 0.0, 0.5255], ["N", 0.1667, 0.3333, 0.5255], ["N", 0.3333, 0.6667, 0.5255], ["N", 0.3333, 0.1667, 0.5255], ["N", 0.5, 0.5, 0.5255], ["N", 0.6667, 0.8333, 0.5255], ["N", 0.5, 0.0, 0.5255], ["N", 0.6667, 0.3333, 0.5255], ["N", 0.8333, 0.6667, 0.5255], ["N", 0.8333, 0.1667, 0.5255], ["Ga", 0.0, 0.5, 0.484], ["Ga", 0.1667, 0.8333, 0.484], ["Ga", 0.0, 0.0, 0.484], ["Ga", 0.1667, 0.3333, 0.484], ["Ga", 0.3333, 0.6667, 0.484], ["Ga", 0.3333, 0.1667, 0.484], ["Ga", 0.5, 0.5, 0.484], ["Ga", 0.6667, 0.8333, 0.484], ["Ga", 0.5, 0.0, 0.484], ["Ga", 0.6667, 0.3333, 0.484], ["Ga", 0.8333, 0.6667, 0.484], ["Ga", 0.8333, 0.1667, 0.484], ["N", 0.1667, 0.6667, 0.4705], ["N", 0.3333, 1.0, 0.4705], ["N", 0.1667, 0.1667, 0.4705], ["N", 0.3333, 0.5, 0.4705], ["N", 0.5, 0.8333, 0.4705], ["N", 0.5, 0.3333, 0.4705], ["N", 0.6667, 0.6667, 0.4705], ["N", 0.8333, 1.0, 0.4705], ["N", 0.6667, 0.1667, 0.4705], ["N", 0.8333, 0.5, 0.4705], ["N", 0.0, 0.8333, 0.4705], ["N", 1.0, 0.3333, 0.4705], ["Ga", 0.1667, 0.6667, 0.429], ["Ga", 0.3333, 1.0, 0.429], ["Ga", 0.1667, 0.1667, 0.429], ["Ga", 0.3333, 0.5, 0.429], ["Ga", 0.5, 0.8333, 0.429], ["Ga", 0.5, 0.3333, 0.429], ["Ga", 0.6667, 0.6667, 0.429], ["Ga", 0.8333, 1.0, 0.429], ["Ga", 0.6667, 0.1667, 0.429], ["Ga", 0.8333, 0.5, 0.429], ["Ga", 0.0, 0.8333, 0.429], ["Ga", 1.0, 0.3333, 0.429], ["N", 0.0, 0.5, 0.4155], ["N", 0.1667, 0.8333, 0.4155], ["N", 0.0, 0.0, 0.4155], ["N", 0.1667, 0.3333, 0.4155], ["N", 0.3333, 0.6667, 0.4155], ["N", 0.3333, 0.1667, 0.4155], ["N", 0.5, 0.5, 0.4155], ["N", 0.6667, 0.8333, 0.4155], ["N", 0.5, 0.0, 0.4155], ["N", 0.6667, 0.3333, 0.4155], ["N", 0.8333, 0.6667, 0.4155], ["N", 0.8333, 0.1667, 0.4155], ["Ga", 0.0, 0.5, 0.3741], ["Ga", 0.1667, 0.8333, 0.3741], ["Ga", 0.0, 0.0, 0.3741], ["Ga", 0.1667, 0.3333, 0.3741], ["Ga", 0.3333, 0.6667, 0.3741], ["Ga", 0.3333, 0.1667, 0.3741], ["Ga", 0.5, 0.5, 0.3741], ["Ga", 0.6667, 0.8333, 0.3741], ["Ga", 0.5, 0.0, 0.3741], ["Ga", 0.6667, 0.3333, 0.3741], ["Ga", 0.8333, 0.6667, 0.3741], ["Ga", 0.8333, 0.1667, 0.3741], ["N", 0.1667, 0.6667, 0.3605], ["N", 0.3333, 1.0, 0.3605], ["N", 0.1667, 0.1667, 0.3605], ["N", 0.3333, 0.5, 0.3605], ["N", 0.5, 0.8333, 0.3605], ["N", 0.5, 0.3333, 0.3605], ["N", 0.6667, 0.6667, 0.3605], ["N", 0.8333, 1.0, 0.3605], ["N", 0.6667, 0.1667, 0.3605], ["N", 0.8333, 0.5, 0.3605], ["N", 0.0, 0.8333, 0.3605], ["N", 1.0, 0.3333, 0.3605], ["H", 0.3333, 1.0, 0.3389], ["H", 0.1667, 0.1667, 0.3389], ["H", 0.3333, 0.5, 0.3389], ["H", 0.5, 0.8333, 0.3389], ["H", 0.6667, 0.6667, 0.3389], ["H", 0.6667, 0.1667, 0.3389], ["H", 0.8333, 0.5, 0.3389], ["H", 0.0, 0.8333, 0.3389], ["H", 1.0, 0.3333, 0.3389], ["Ga", 0.0001, 0.4999, 0.0001], ["Ga", 0.1699, 0.8331, 0.0072], ["Ga", 0.0074, 0.0016, 0.9973], ["Ga", 0.1683, 0.3367, 0.999], ["Ga", 0.3373, 0.6675, 0.998], ["Ga", 0.335, 0.1698, 0.9987], ["Ga", 0.5028, 0.5027, 0.9996], ["Ga", 0.6748, 0.8356, 0.0006], ["Ga", 0.5109, 0.0004, 0.0018], ["Ga", 0.6702, 0.3372, 0.9999], ["Ga", 0.8354, 0.6656, 0.9985], ["Ga", 0.8407, 0.1697, 0.0014], ["N", 0.1711, 0.6669, 0.0139], ["N", 0.3399, 0.0023, 0.0129], ["N", 0.1679, 0.1671, 0.0127], ["N", 0.3373, 0.5029, 0.0137], ["N", 0.5055, 0.8322, 0.0136], ["N", 0.5, 0.3349, 0.0137], ["N", 0.6697, 0.6675, 0.0134], ["N", 0.8413, 0.9992, 0.0134], ["N", 0.6727, 0.1706, 0.0144], ["N", 0.8367, 0.5027, 0.0139], ["N", 0.0026, 0.8341, 0.0134], ["N", 0.0043, 0.337, 0.0144], ["Ga", 0.1673, 0.6645, 0.0555], ["Ga", 0.3359, 0.0026, 0.0554], ["Ga", 0.1663, 0.1669, 0.0541], ["Ga", 0.334, 0.5001, 0.0544], ["Ga", 0.5004, 0.8321, 0.0548], ["Ga", 0.5, 0.3341, 0.0546], ["Ga", 0.6664, 0.6662, 0.0546], ["Ga", 0.8347, 0.9997, 0.0547], ["Ga", 0.6683, 0.1684, 0.0552], ["Ga", 0.8336, 0.5004, 0.0547], ["Ga", 0.9979, 0.8335, 0.0552], ["Ga", 0.0011, 0.3339, 0.055], ["N", 0.0, 0.5, 0.0685], ["N", 0.1667, 0.8333, 0.0685], ["N", 0.0, 0.0, 0.0685], ["N", 0.1667, 0.3333, 0.0685], ["N", 0.3333, 0.6667, 0.0685], ["N", 0.3333, 0.1667, 0.0685], ["N", 0.5, 0.5, 0.0685], ["N", 0.6667, 0.8333, 0.0685], ["N", 0.5, 0.0, 0.0685], ["N", 0.6667, 0.3333, 0.0685], ["N", 0.8333, 0.6667, 0.0685], ["N", 0.8333, 0.1667, 0.0685], ["Ga", 0.0, 0.5, 0.11], ["Ga", 0.1667, 0.8333, 0.11], ["Ga", 0.0, 0.0, 0.11], ["Ga", 0.1667, 0.3333, 0.11], ["Ga", 0.3333, 0.6667, 0.11], ["Ga", 0.3333, 0.1667, 0.11], ["Ga", 0.5, 0.5, 0.11], ["Ga", 0.6667, 0.8333, 0.11], ["Ga", 0.5, 0.0, 0.11], ["Ga", 0.6667, 0.3333, 0.11], ["Ga", 0.8333, 0.6667, 0.11], ["Ga", 0.8333, 0.1667, 0.11], ["N", 0.1667, 0.6667, 0.1235], ["N", 0.3333, 1.0, 0.1235], ["N", 0.1667, 0.1667, 0.1235], ["N", 0.3333, 0.5, 0.1235], ["N", 0.5, 0.8333, 0.1235], ["N", 0.5, 0.3333, 0.1235], ["N", 0.6667, 0.6667, 0.1235], ["N", 0.8333, 1.0, 0.1235], ["N", 0.6667, 0.1667, 0.1235], ["N", 0.8333, 0.5, 0.1235], ["N", 0.0, 0.8333, 0.1235], ["N", 1.0, 0.3333, 0.1235], ["Ga", 0.1667, 0.6667, 0.1649], ["Ga", 0.3333, 1.0, 0.1649], ["Ga", 0.1667, 0.1667, 0.1649], ["Ga", 0.3333, 0.5, 0.1649], ["Ga", 0.5, 0.8333, 0.1649], ["Ga", 0.5, 0.3333, 0.1649], ["Ga", 0.6667, 0.6667, 0.1649], ["Ga", 0.8333, 1.0, 0.1649], ["Ga", 0.6667, 0.1667, 0.1649], ["Ga", 0.8333, 0.5, 0.1649], ["Ga", 0.0, 0.8333, 0.1649], ["Ga", 1.0, 0.3333, 0.1649], ["N", 0.0, 0.5, 0.1785], ["N", 0.1667, 0.8333, 0.1785], ["N", 0.0, 0.0, 0.1785], ["N", 0.1667, 0.3333, 0.1785], ["N", 0.3333, 0.6667, 0.1785], ["N", 0.3333, 0.1667, 0.1785], ["N", 0.5, 0.5, 0.1785], ["N", 0.6667, 0.8333, 0.1785], ["N", 0.5, 0.0, 0.1785], ["N", 0.6667, 0.3333, 0.1785], ["N", 0.8333, 0.6667, 0.1785], ["N", 0.8333, 0.1667, 0.1785], ["Ga", 0.0, 0.5, 0.2199], ["Ga", 0.1667, 0.8333, 0.2199], ["Ga", 0.0, 0.0, 0.2199], ["Ga", 0.1667, 0.3333, 0.2199], ["Ga", 0.3333, 0.6667, 0.2199], ["Ga", 0.3333, 0.1667, 0.2199], ["Ga", 0.5, 0.5, 0.2199], ["Ga", 0.6667, 0.8333, 0.2199], ["Ga", 0.5, 0.0, 0.2199], ["Ga", 0.6667, 0.3333, 0.2199], ["Ga", 0.8333, 0.6667, 0.2199], ["Ga", 0.8333, 0.1667, 0.2199], ["N", 0.1667, 0.6667, 0.2335], ["N", 0.3333, 1.0, 0.2335], ["N", 0.1667, 0.1667, 0.2335], ["N", 0.3333, 0.5, 0.2335], ["N", 0.5, 0.8333, 0.2335], ["N", 0.5, 0.3333, 0.2335], ["N", 0.6667, 0.6667, 0.2335], ["N", 0.8333, 1.0, 0.2335], ["N", 0.6667, 0.1667, 0.2335], ["N", 0.8333, 0.5, 0.2335], ["N", 0.0, 0.8333, 0.2335], ["N", 1.0, 0.3333, 0.2335], ["H", 0.3333, 1.0, 0.2551], ["H", 0.1667, 0.1667, 0.2551], ["H", 0.3333, 0.5, 0.2551], ["H", 0.5, 0.8333, 0.2551], ["H", 0.6667, 0.6667, 0.2551], ["H", 0.6667, 0.1667, 0.2551], ["H", 0.8333, 0.5, 0.2551], ["H", 0.0, 0.8333, 0.2551], ["H", 1.0, 0.3333, 0.2551], ["O", 0.9739, 0.4841, 0.6302], ["N", 0.1224, 0.795, 0.8509], ["O", 0.6608, 0.4996, 0.6769], ["O", 0.2102, 0.5967, 0.8284], ["O", 0.0117, 0.0215, 0.8538], ["N", 0.2109, 0.1877, 0.9053], ["Hf", 0.6705, 0.6641, 0.6553], ["Hf", 0.2016, 0.5173, 0.8694], ["N", 0.9736, 0.8347, 0.7309], ["Hf", 0.8338, 0.5028, 0.6534], ["O", 0.5272, 0.9629, 0.7551], ["N", 0.8244, 0.6732, 0.9593], ["Hf", 0.6685, 0.1574, 0.8347], ["O", 0.3156, 0.7815, 0.6914], ["N", 0.1841, 0.3574, 0.9598], ["N", 0.4712, 0.6911, 0.7372], ["O", 0.8526, 0.151, 0.9639], ["Hf", 0.506, 0.5356, 0.8835], ["O", 0.8405, 0.164, 0.8697], ["Hf", 0.4461, 0.216, 0.8824], ["Sr", 0.7171, 0.8943, 0.8687], ["O", 0.5073, 0.6602, 0.6815], ["O", 0.655, 0.3343, 0.6333], ["Hf", 0.3276, 0.336, 0.9393], ["Sr", 0.7294, 0.4142, 0.7691], ["Hf", 0.1333, 0.713, 0.8059], ["O", 0.5433, 0.0122, 0.9628], ["Sr", 0.3936, 0.625, 0.7942], ["O", 0.6497, 0.8264, 0.6338], ["N", 0.9701, 0.5146, 0.7927], ["Hf", 0.3555, 0.8006, 0.7354], ["O", 0.5072, 0.5148, 0.9587], ["N", 0.9927, 0.0123, 0.6345], ["O", 0.9784, 0.144, 0.6813], ["O", 0.0258, 0.9738, 0.9582], ["O", 0.3074, 0.9083, 0.8025], ["O", 0.8031, 0.1446, 0.6323], ["N", 0.3637, 0.3497, 0.7378], ["O", 0.4241, 0.6316, 0.8614], ["Sr", 0.0963, 0.8022, 0.6908], ["Hf", 0.5214, 0.1554, 0.9431], ["Hf", 0.3594, 0.1783, 0.718], ["N", 0.2897, 0.9787, 0.7396], ["O", 0.1861, 0.6518, 0.8992], ["O", 0.6191, 0.9493, 0.6852], ["Hf", 0.1588, 0.5068, 0.9397], ["O", 0.511, 0.3763, 0.9113], ["Hf", 0.8658, 0.8279, 0.9324], ["O", 0.1834, 0.4775, 0.7184], ["O", 0.9588, 0.5504, 0.6855], ["O", 0.0177, 0.5123, 0.9618], ["O", 0.5171, 0.5035, 0.6319], ["O", 0.7928, 0.8346, 0.6836], ["Hf", 0.4927, 0.3288, 0.6571], ["Hf", 0.065, 0.4753, 0.7542], ["O", 0.0261, 0.8315, 0.9101], ["O", 0.331, 0.1081, 0.8497], ["Hf", 0.6407, 0.8204, 0.7116], ["Hf", 0.0227, 0.6635, 0.8831], ["O", 0.4179, 0.4199, 0.7967], ["Hf", 0.437, 0.0591, 0.7743], ["O", 0.6944, 0.1824, 0.919], ["Sr", 0.1256, 0.4823, 0.6656], ["O", 0.3402, 0.3454, 0.6802], ["N", 0.0766, 0.1025, 0.7512], ["O", 0.6852, 0.8436, 0.9593], ["O", 0.5318, 0.2218, 0.7445], ["Hf", 0.4494, 0.8163, 0.6585], ["O", 0.0462, 0.362, 0.9043], ["Hf", 0.2351, 0.2772, 0.7717], ["N", 0.1195, 0.3723, 0.7827], ["Sr", 0.6715, 0.1645, 0.7122], ["O", 0.4908, 0.1991, 0.6871], ["N", 0.8406, 0.6712, 0.6353], ["O", 0.0299, 0.83, 0.7995], ["Sr", 0.8695, 0.1278, 0.7697], ["N", 0.6538, 0.3432, 0.9609], ["O", 0.4838, 0.3893, 0.8556], ["Hf", 0.8287, 0.0114, 0.6539], ["N", 0.6748, 0.6768, 0.9064], ["O", 0.3176, 0.6582, 0.634], ["O", 0.138, 0.3295, 0.8531], ["O", 0.8388, 0.5048, 0.9059], ["N", 0.9819, 0.4788, 0.8603], ["Hf", 0.7253, 0.0334, 0.9357], ["N", 0.3792, 0.0503, 0.909], ["Hf", 0.0135, 0.3996, 0.8186], ["Hf", 0.3694, 0.4994, 0.7131], ["O", 0.3237, 0.183, 0.6332], ["O", 0.5582, 0.8642, 0.9109], ["O", 0.8656, 0.3253, 0.7443], ["O", 0.8694, 0.0099, 0.9111], ["O", 0.1696, 0.0639, 0.6923], ["Hf", 0.1399, 0.9711, 0.832], ["N", 0.3343, 0.1624, 0.9581], ["O", 0.8402, 0.2134, 0.8132], ["O", 0.6389, 0.2502, 0.8691], ["O", 0.7923, 0.9877, 0.73], ["N", 0.2115, 0.6876, 0.7644], ["Hf", 0.1535, 0.1724, 0.6565], ["N", 0.5688, 0.2184, 0.8051], ["O", 0.3522, 0.5118, 0.9113], ["N", 0.3389, 0.6713, 0.9581], ["O", 0.4601, 0.9595, 0.6336], ["N", 0.2536, 0.1251, 0.7961], ["Hf", 0.1089, 0.9364, 0.7618], ["Hf", 0.0355, 0.1705, 0.8818], ["Hf", 0.508, 0.7014, 0.937], ["O", 0.5751, 0.9597, 0.8403], ["Hf", 0.8487, 0.3306, 0.8903], ["O", 0.1581, 0.3273, 0.6335], ["Hf", 0.9772, 0.0038, 0.715], ["Hf", 0.7003, 0.505, 0.9358], ["Sr", 0.3825, 0.8722, 0.8742], ["Hf", 0.426, 0.2721, 0.8184], ["Hf", 0.194, 0.023, 0.9266]]}, "definitions": "The barrier for holes is the channel's valence edge less the insulator's, and that for electrons is the insulator's conduction edge less the channel's. By our own rule, the glass's valence edge passes over one filled level for every 20 anions, which in oxides usually puts it 0.2 to 0.7 eV under the highest, and with nitrogen can put it further. Its conduction edge passes over up to as many empty levels that are spread over fewer than ten atoms.", "run_times": ["r²SCAN and HSE06 on the channel's crystal (4 atoms): 11 s on 16 vCPUs (Intel Xeon).", "melt, quench and vibrations of the glass with PET-MAD, 6 runs (103 atoms): 1,780 to 2,377 s each on 4 vCPUs (AMD EPYC).", "r²SCAN relaxation of the glass in the DFT code, 6 runs (103 atoms): 278 to 974 s each on 16 vCPUs (AMD EPYC, Intel Xeon).", "levels of the glass in the DFT code, once with HSE06 and twice with dielectric-dependent PBE0, 6 runs (103 atoms): 514 to 1,529 s each on 16 vCPUs (AMD EPYC, Intel Xeon).", "melt and quench of the insulator on the channel with PET-MAD, 10 runs (284 atoms): 1,105 to 1,804 s each on 16 vCPUs (AMD EPYC, Intel Xeon).", "r²SCAN relaxation of the stack in the DFT code, 10 runs (374 atoms): 519 to 930 s each on 16 vCPUs (AMD EPYC, Intel Xeon)."]}